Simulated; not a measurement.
{"formula": "Ba2ZnBiAs", "space_group": "P2_1/m", "property": "Seebeck coefficient against doping and temperature", "of": {"carriers": "holes"}, "method": {"name": "Boltzmann equation at a constant relaxation time, on r²SCAN's bands with spin–orbit coupling and without rVV10", "program": "The DFT code and BoltzTraP2 26.3.1", "known_error": "In our tests on 18 doped crystals with gaps under 1 eV in r²SCAN, it missed 76 measured coefficients by 24 μV/K in the median, and nine in ten by under 100. Our checks add no k-points between the lines that a note describes, so a value can occasionally be off by several times what they show, above all where many bands cross near an edge, as in a supercell."}, "notes": ["The undoped values hang on the gap, and the coefficient above all on the assumption that electrons and holes have the same relaxation time. At 300 K they hold only for a perfect crystal, since a real one's defects can outnumber so few carriers.", "Each mass is that of one parabolic band with as many holes and the same conductivity or Seebeck coefficient. Those are of the holes alone, and count the undoped crystal's own among them.", "The values without an axis are for grains of all orientations side by side. In so low a symmetry the axes are the conductivity's principal ones, which are found anew at each doping and temperature.", "While one sign of carrier conducts, the coefficient depends on how the relaxation time changes with energy, and not on its length. The second set of values has scattering in proportion to the density of states, which in doped crystals missed measurements by more, nearly always falling short, and sometimes had the wrong sign.", "The highest power factor is sought among the dopings of 10¹⁷ to 10²¹ per cm³ that give the coefficient the carriers' own sign, and leave the Fermi level within 0.5 eV of the gap.", "Doping only moves the Fermi level in the static crystal's bands, which is crude at 10²¹ per cm³. Phonon drag and polarons are left out, and whether the crystal can be so doped or so heated isn't calculated.", "The remaining notes are on the crystal's structure and ground state.", "Without spin–orbit coupling, the gap in r²SCAN+rVV10 of a compound of Pb, Bi or Po can be far wider than the real one, as it is in PbTe and Bi₂Te₃.", "With spin–orbit coupling a gap in r²SCAN+rVV10 is usually too narrow, so it needn't be nearer the real one than the gap without."], "caution": "Some of these results are doubtful; see the notes after them.", "values": {"net_doping_per_cm3": [1e+18, 1e+19, 1e+20, 1e+21], "seebeck_coefficient_microvolt_per_K": {"300 K": [324, 150, 55, null], "600 K": [250, 241, 103, null], "900 K": [100, 186, 139, null]}, "seebeck_coefficient_with_scattering_by_density_of_states_microvolt_per_K": {"300 K": [260, 90, 6, null], "600 K": [300, 165, 30, null], "900 K": [216, 187, 60, null]}, "seebeck_coefficient_by_axis_microvolt_per_K": {"best conducting": {"300 K": [326, 152, 55, null], "600 K": [293, 244, 104, null], "900 K": [151, 212, 141, null]}, "second": {"300 K": [326, 155, 61, null], "600 K": [170, 247, 109, null], "900 K": [3, 154, 140, null]}, "third": {"300 K": [308, 132, 33, null], "600 K": [49, 201, 68, null], "900 K": [-102, 6, 102, null]}}, "conductivity_over_relaxation_time_1e18_per_ohm_m_s": {"300 K": [0.15, 1.4, 9.5, null], "600 K": [0.23, 1.2, 8.7, null], "900 K": [1.1, 1.5, 7.5, null]}, "conductivity_over_relaxation_time_by_axis_1e18_per_ohm_m_s": {"best conducting": {"300 K": [0.35, 3.2, 23, null], "600 K": [0.52, 2.7, 21, null], "900 K": [2.4, 3.4, 18, null]}, "second": {"300 K": [0.055, 0.52, 4.0, null], "600 K": [0.098, 0.46, 3.7, null], "900 K": [0.5, 0.64, 3.2, null]}, "third": {"300 K": [0.044, 0.37, 1.7, null], "600 K": [0.073, 0.28, 1.5, null], "900 K": [0.36, 0.39, 1.3, null]}}, "undoped_seebeck_coefficient_microvolt_per_K": {"300 K": 290, "600 K": 139, "900 K": 84}, "undoped_seebeck_coefficient_with_scattering_by_density_of_states_microvolt_per_K": {"300 K": 640, "600 K": 324, "900 K": 219}, "undoped_seebeck_coefficient_by_axis_microvolt_per_K": {"best conducting": {"300 K": 412, "600 K": 216, "900 K": 139}, "second": {"300 K": -40, "600 K": -46, "900 K": -24}, "third": {"300 K": 31, "600 K": -66, "900 K": -110}}, "undoped_conductivity_over_relaxation_time_1e18_per_ohm_m_s": {"300 K": 0.0015, "600 K": 0.18, "900 K": 1.1}, "undoped_conductivity_over_relaxation_time_by_axis_1e18_per_ohm_m_s": {"best conducting": {"300 K": 0.0032, "600 K": 0.38, "900 K": 2.3}, "second": {"300 K": 0.0007, "600 K": 0.084, "900 K": 0.5}, "third": {"300 K": 0.00059, "600 K": 0.066, "900 K": 0.36}}, "undoped_carriers_of_each_sign_per_cm3": {"300 K": 7300000000000000.0, "600 K": 1.1e+18, "900 K": 8.1e+18}, "fermi_level_below_the_valence_band_top_eV": {"300 K": [-0.03, 0.05, 0.21, null], "600 K": [-0.1, 0.0, 0.19, null], "900 K": [-0.09, -0.04, 0.15, null]}, "conductivity_mass_in_electron_masses": {"300 K": [0.19, 0.21, 0.3, null], "600 K": [0.24, 0.25, 0.33, null], "900 K": [0.3, 0.31, 0.38, null]}, "seebeck_mass_in_electron_masses": {"300 K": [0.27, 0.28, 0.4, null], "600 K": [0.32, 0.33, 0.4, null], "900 K": [0.36, 0.37, 0.4, null]}, "highest_power_factor_over_relaxation_time_1e10_W_per_m_K2_s": {"300 K": 3.2, "600 K": 9.4, "900 K": 14}, "doping_at_that_power_factor_per_cm3": {"300 K": 2e+19, "600 K": 6e+19, "900 K": 9e+19}, "seebeck_coefficient_at_that_power_factor_microvolt_per_K": {"300 K": 119, "600 K": 127, "900 K": 143}, "gap_of_these_bands_eV": 0.38}, "structure": {"cell": {"a": 7.86, "b": 4.691, "c": 10.046, "beta": 106.4}, "sites": [["Ba", "2e", 0.1993, 0.25, 0.3982], ["Ba", "2e", 0.2369, 0.25, 0.9682], ["Zn", "2e", 0.5179, 0.25, 0.7378], ["Bi", "2e", 0.6798, 0.25, 0.3036], ["As", "2e", 0.8286, 0.25, 0.8261]], "relaxed_in": "r²SCAN+rVV10", "starting_structure": "a calculated one from the Alexandria database"}, "ground_state": {"method": "r²SCAN+rVV10", "program": "dft", "energy_above_hull_meV_per_atom": 26, "magnetic_order": "none"}, "notes_on_the_results": {"notes": ["The undoped crystal's own electrons and holes change the coefficient by 10 μV/K or more up to 10¹⁸ per cm³ at 600 K and up to 10¹⁹ at 900 K, and the second set's often at heavier doping and lower temperature too. Those values hang on the gap, and on giving electrons and holes the same relaxation time. r²SCAN usually makes a gap too narrow. HSE06 gives these bands a gap of 0.57 eV.", "The bands have a gap of 0.38 eV, against a gap of 0.51 eV without spin–orbit coupling.", "Within 0.3 eV of their top, the valence bands have maxima at Γ (one valley).", "The sums count the calculated bands' states within 1.2 eV of the band edges, with BoltzTraP2's limit on the Fermi function's argument (fd._FD_XMAX) set to 60. For the second set, our script finds the mean squared velocity at each energy in bins of 0.005 meV, on up to eight randomly shifted k-meshes.", "BoltzTraP2 interpolated the bands from 921 k-points that symmetry leaves distinct, and misses further points near the edges by about 1 meV. The crystal's lattice planes lie up to 9.6 Å apart, so each k-point near a band edge was put on a line of 12 across the zone, at right angles to those planes. As a check, the sums were repeated with lines of half as many, and with a Fourier series that is smoother from one line to the next, each time with other random shifts. That changes the given tables of Seebeck coefficients and conductivities by 4% or less, with a coefficient's size taken as at least 86 μV/K and at most 500.", "A null Seebeck coefficient at one doping is where the Fermi level would lie over 0.5 eV beyond the gap, which wasn't calculated."]}, "run_times": {"this_property": ["r²SCAN single point, 2 runs (10 atoms): 13 s (32 k-points) and 28 s (120 k-points) on 4 vCPUs (AMD EPYC).", "r²SCAN single point with band energies (10 atoms, 60 k-points, bands at 119 k-points): 15 s on 16 vCPUs (AMD EPYC).", "r²SCAN single point with band energies (10 atoms, 60 k-points, bands at 20 k-points): 22 s on 4 vCPUs (AMD EPYC).", "r²SCAN+SOC single point with band energies, 4 runs (10 atoms, 48 k-points): from 20 s (bands at 29 k-points) to 77 s (bands at 197 k-points) on 16 vCPUs (AMD EPYC), summing to 2.9 min.", "r²SCAN+SOC single point with band energies, 3 runs (10 atoms, 48 k-points): from 3.3 min to 4.3 min (both of those: bands at 190 k-points) on 16 vCPUs (Intel Xeon), summing to 11 min.", "BoltzTraP2, band interpolation and Boltzmann transport, 3 runs (10 atoms, 9 bands): from 20 s to 36 s (both of those: 921 irreducible k-points) on 4 vCPUs (Intel Xeon), summing to 86 s.", "BoltzTraP2, band interpolation and search for valleys (10 atoms, 9 bands, 356 irreducible k-points): 12 s on 4 vCPUs (AMD EPYC).", "Together these used 4.1 vCPU-hours."]}}